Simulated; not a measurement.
{"formula": "Li2CdZnF6", "space_group": "R3", "property": "relaxed structure and formation energy", "method": {"name": "r²SCAN", "program": "dft", "known_error": "On oxides and halides in our tests, it missed measured formation enthalpies by 0.07 eV per atom and volumes by 1% on average. Its competing phases and elements may have used any of our builds. Put on one zero, their energies agreed within 0.13 meV per atom in nine of ten, but about one magnetic run in fifty ended in another state."}, "notes": ["A learned potential took the relaxation's first steps, and DFT finished it. No distortion of lower symmetry was looked for, except any that an order of spins or orbitals brings, so the crystal may be unstable against one.", "The hull is built from a list of measured and predicted phases of these elements, in the same method. Most of those were relaxed by a learned potential and then loosely by DFT, which in a few left the potential's cell as it was.", "A label such as Li1 counts that element's sites, in the structure's order.", "The formation energy is relative to bcc Li, hcp Cd, hcp Zn and F₂ molecules.", "Our list of phases has no other structure of this formula, so none was compared.", "The gap of a halide in r²SCAN is typically 25 to 35% too narrow, by our tests."], "structure": {"cell": {"a": 5.211, "c": 14.018}, "sites": [["Li", "3a", 0, 0, 0], ["Li", "3a", 0, 0, 0.4955], ["Cd", "3a", 0, 0, 0.2126], ["Zn", "3a", 0, 0, 0.7046], ["F", "9b", 0.0081, 0.3231, 0.0995], ["F", "9b", 0.02, 0.6237, 0.2712]], "relaxed_in": "r²SCAN", "before_relaxation": {"source": "a calculated one from the Alexandria database", "space_group": "R3", "cell": {"a": 5.32, "c": 14.384}, "sites": [["Li", "3a", 0, 0, 0], ["Li", "3a", 0, 0, 0.4957], ["Cd", "3a", 0, 0, 0.211], ["Zn", "3a", 0, 0, 0.7045], ["F", "9b", 0.0046, 0.3215, 0.1006], ["F", "9b", 0.0223, 0.6304, 0.2726]]}}, "values": {"formation_energy_eV_per_atom": -2.763, "energy_above_hull_meV_per_atom": 31, "cohesive_energy_eV_per_atom": 3.86, "band_gap_eV": 4.68, "gap_is_direct": true, "least_direct_gap_eV": 4.68, "density_g_per_cm3": 4.62, "volume_Å3_per_atom": 10.99, "magnetic_order": "none", "dimensions_of_bonding": 3, "is_polar": true, "nearest_neighbours_Å": {"Li–F": 1.91, "Zn–F": 2.0, "Cd–F": 2.18}, "neighbours": {"Li1": "6 F (3 at 1.91 and 3 at 2.17 Å) [LiF₆ octahedron, uneven bonds, angles 83 to 101°]", "Li2": "6 F (3 at 1.95 and 3 at 2.16 Å) [LiF₆ octahedron, uneven bonds, angles 76 to 101°]", "Cd": "6 F (3 at 2.18 and 3 at 2.30 Å) [CdF₆ octahedron, angles 78 to 107°]", "Zn": "6 F (3 at 2.00 and 3 at 2.08 Å) [ZnF₆ octahedron, angles 79 to 103°]", "F1": "2 Li at 1.95 and 2.17 Å, 1 Zn at 2.00 Å and 1 Cd at 2.30 Å", "F2": "2 Li at 1.91 and 2.16 Å, 1 Zn at 2.08 Å and 1 Cd at 2.18 Å"}, "shortest_distances_of_other_pairs_Å": {"Li–Zn": 2.93, "Li–Cd": 2.98, "Cd–Zn": 3.74, "Li–Li": 3.77}, "lowest_mixture_of_other_formulas": [{"formula": "LiF", "space_group": "Fm-3m", "share_of_atoms": 0.4, "formation_energy_eV_per_atom": -3.171, "structure_is_from": "the Materials Project"}, {"formula": "CdF2", "space_group": "Fm-3m", "share_of_atoms": 0.3, "formation_energy_eV_per_atom": -2.495, "structure_is_from": "the Materials Project"}, {"formula": "ZnF2", "space_group": "P4_2/mnm", "share_of_atoms": 0.3, "formation_energy_eV_per_atom": -2.591, "structure_is_from": "the Materials Project"}], "energy_above_that_mixture_meV_per_atom": 31}, "notes_on_the_results": {"notes": ["Through its 6 F, Li1 shares a face with 1 Cd, edges with 3 Zn, and corners with 6 Li (Li–F–Li 132 to 141°) and 3 Cd. Through its 6 F, Li2 shares a face with 1 Zn, edges with 3 Cd, and corners with 6 Li (Li–F–Li 132 to 141°) and 3 Zn. Through its 6 F, Cd shares a face with 1 Li, edges with 3 Li, and corners with 3 Li and 6 Zn. Through its 6 F, Zn shares a face with 1 Li, edges with 3 Li, and corners with 3 Li and 6 Cd.", "No moments survive from a start with parallel spins.", "The band gap is direct, at Γ."]}, "run_times": {"relaxation_and_ground_state": ["The learned potential PET-MAD, first guess at the structure, which DFT may not use (10 atoms): 8 s on 4 vCPUs (AMD EPYC).", "r²SCAN single point, 2 runs (10 atoms): 12 s (7×7×7 k-mesh) and 18 s (98 k-points, spin-polarised) on 4 vCPUs (Intel Xeon).", "r²SCAN relaxation (10 atoms, 98 k-points, 6 steps): 9 s on 4 vCPUs (Intel Xeon).", "r²SCAN single point with band energies, 2 runs (10 atoms, 98 k-points): 7 s (bands at 3 k-points) and 14 s (bands at 90 k-points) on 4 vCPUs (Intel Xeon).", "Together these used 4.5 vCPU-minutes."]}}